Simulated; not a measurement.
{"formula": "RuO2", "space_group": "P2_1/c", "property": "orbital make-up of the electronic states", "method": {"name": "r²SCAN, with Löwdin's projections of the states", "program": "our DFT code", "known_error": "In our tests on 61 crystals, our DFT code and VASP agreed within 0.05 eV on a centre and 1 point on a share nine times in ten, but another choice of orbitals often changes a share by 10 to 60% of itself, and typically moves a centre by 0.1 eV, or by 0.3 for an early metal's d and 0.7 for a metal's p."}, "notes": ["Our DFT code projects the states on free atoms' orbitals, made orthogonal by Löwdin's method, and our own script averages over energy, so counts and shares are approximate.", "A shell's centre is the mean energy of the middle 80% of its filled states, over all its element's atoms, and its marks are the means around their 10% and 90% points. Its count includes its share of the bonds, so a formally empty shell has one too.", "What a shell has below the lowest energy that is counted, as in the 2s bands of N, O and F, is left out, so its count can be short.", "Energies are from the Fermi level, and states are counted down to −12 eV. A shell may have gaps between its marks, so its centre is a mean and needn't be a level. Weight in a distant band can pull a mark far out, and the centre too.", "Densities of states are of both spins, and are converged to about 5%, except beside narrow peaks and in dips. Those at the Fermi level are averaged over about 0.1 eV, so beside a steep edge they take in its tail.", "The rest of the states lies in shells that aren't named, such as most elements' outer s, or in no orbital, as between the atoms. Most metals' empty p shells aren't projected on, so their neighbours' counts and shares take in part of that weight.", "The remaining notes are on the crystal's structure and ground state.", "Without a U, r²SCAN can turn an insulating oxide or halide with moments into a metal.", "r²SCAN can give a metal moments that are too large, or that the real one lacks, and can choose the wrong order."], "caution": "The crystal's structure or ground state is in some doubt; see the notes after the results.", "structure": {"cell": {"a": 4.921, "b": 4.493, "c": 5.547, "beta": 95.49}, "sites": [["Ru", "4e", 0.2349, 0.0057, 0.1266], ["O", "4e", 0.085, 0.7257, 0.8793], ["O", "4e", 0.4154, 0.2174, 0.8696]], "relaxed_in": "r²SCAN", "starting_structure": "a calculated one from the Open Quantum Materials Database"}, "values": {"filled_shells": {"Ru 4d": {"electrons_per_atom": 6.0, "centre_eV": -3.77, "lower_mark_eV": -7.8, "upper_mark_eV": -0.6}, "O 2p": {"electrons_per_atom": 4.8, "centre_eV": -5.02, "lower_mark_eV": -7.8, "upper_mark_eV": -1.8}}, "states_at_the_fermi_level_per_eV_per_atom": 0.24, "mean_states_per_eV_per_atom_in_ranges_from_the_fermi_level": {"−1.5 to 0 eV": 0.58, "−0.3 to 0 eV": 0.4, "0 to 0.3 eV": 0.28, "0 to 1.5 eV": 0.44}, "shares_at_the_fermi_level_percent": {"Ru 4d": 64, "O 2p": 34, "the rest": 2}, "states_at_the_fermi_level_per_eV_per_atom_of_its_element": {"Ru 4d": 0.45, "O 2p": 0.12}}, "ground_state": {"method": "r²SCAN", "program": "our DFT code", "energy_above_hull_meV_per_atom": 42, "magnetic_order": "antiferromagnetic"}, "notes_on_the_results": {"notes": ["Within 1.5 eV of the Fermi level the density of states, per eV and atom and averaged over about 0.1 eV, is highest (0.84) at +0.95 eV. It stays above half of that from +0.73 to +1.18 eV. Within 1.5 eV of the Fermi level it is lowest (0.011) at the upper end of that range.", "The remaining notes are on the crystal's structure and ground state.", "The crystal lies 42 meV per atom above another structure of this formula, a measured one (COD 9007541) in space group P4_2/mnm.", "The ground state leaves out spin–orbit coupling, which is strong on Ru, and can change or remove the moments, and with them the order and any gap."]}, "run_times": {"this_property": ["Our DFT code, r²SCAN single point with density of states (12 atoms, 392 k-points, 2,520-point k-mesh for the density of states, spin-polarised): 2.5 min on 16 vCPUs (AMD EPYC)."]}}